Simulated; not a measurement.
{"formula": "Y2ScCu3Ga4", "space_group": "P-4m2", "property": "plasma frequency and Fermi velocity", "method": {"name": "r²SCAN", "program": "Our DFT code and BoltzTraP2 26.3.1", "known_error": "In our tests on 28 metals, its plasma frequencies missed the measured ones by 13% in the median and were mostly too high, most of all in the magnets Fe and FeSn, at 1.7 and 2.6 times the measured."}, "notes": ["BoltzTraP2 interpolated the bands from 288 irreducible k-points. The sums over the Fermi surface are at 300 K, without spin–orbit coupling. The plasma frequency is Drude's, unscreened. All electrons are taken to have one mean free path λ, which isn't calculated. Correlations that make electrons heavier are left out."], "values": {"plasma_frequency_eV": 4.07, "rms_fermi_velocity_1e5_m_per_s": 4.87, "resistivity_times_mean_free_path_1e-16_ohm_m2": 15.5, "lowest_plasma_frequency_eV": 1.85, "highest_plasma_frequency_eV": 4.81, "resistivity_times_mean_free_path_along_best_axis_1e-16_ohm_m2": 11.2, "resistivity_times_mean_free_path_along_worst_axis_1e-16_ohm_m2": 64.4}, "structure": {"cell": {"a": 4.028, "c": 11.187}, "sites": [["Y", "2g", 0, 0.5, 0.2718], ["Sc", "1a", 0, 0, 0], ["Cu", "1b", 0.5, 0.5, 0], ["Cu", "2g", 0, 0.5, 0.6276], ["Ga", "1c", 0.5, 0.5, 0.5], ["Ga", "1d", 0, 0, 0.5], ["Ga", "2g", 0, 0.5, 0.8398]], "relaxed_in": "r²SCAN", "starting_structure": "a calculated one from the Alexandria database"}, "ground_state": {"method": "r²SCAN", "program": "our DFT code", "energy_above_hull_meV_per_atom": 94, "magnetic_order": "none"}, "repeats": [{"of": "a sum over the Fermi surface", "report": ["Fermi surface at 300 K, on the structure that our DFT code relaxed, by BoltzTraP2 on VASP's bands in r²SCAN without spin–orbit coupling.", "The plasma frequency is 4.82 eV in the ab plane and 1.85 along c, with a root mean square of 4.07. The root-mean-square velocity is 4.87 × 10⁵ m/s. On its own k-mesh and at 300 K, this sum has 0.49 states per eV and atom at the Fermi level.", "With one mean free path for all electrons, the resistivity times that path is 11.2 × 10⁻¹⁶ Ω m² in the ab plane and 64.3 along c, with a harmonic mean of 15.5.", "Each run chooses its own uniform k-mesh, which here has 3,072 points, so part of any difference from another run may be the mesh's."], "run_times": {"this_calculation": ["BoltzTraP2, band interpolation and Boltzmann transport, 3 runs (10 atoms, 9 bands): from 5 s (50 irreducible k-points) to 6 s (288 irreducible k-points) on 4 vCPUs (Intel Xeon), summing to 17 s."]}}], "notes_on_the_results": {"notes": ["The plasma frequency is 4.81 eV in the ab plane and 1.85 along c, with a root mean square of 4.07. On their own k-mesh, these sums have 0.48 states per eV and atom at the Fermi level.", "The resistivity times λ is 11.2 × 10⁻¹⁶ Ω m² in the ab plane and 64.4 along c, with a harmonic mean of 15.5."]}, "run_times": {"this_property": ["Our DFT code, r²SCAN single point with band energies (10 atoms, 256 k-points, bands at 50 k-points): 38 s on 4 vCPUs (Intel Xeon).", "Our DFT code, r²SCAN single point with band energies, 4 runs (10 atoms, 256 k-points): from 13 s (bands at 288 k-points) to 45 s (bands at 320 k-points) on 16 vCPUs, summing to 1.7 min.", "BoltzTraP2, band interpolation and Boltzmann transport, 3 runs (10 atoms, 9 bands): from 4 s (288 irreducible k-points) to 5 s (126 irreducible k-points) on 4 vCPUs (Intel Xeon), summing to 14 s.", "Together these used 31 vCPU-minutes."]}}